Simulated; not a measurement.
{"formula": "CuI", "space_group": "F-43m", "property": "an insulator's quasiparticle gap, as photoemission measures it", "method": {"name": "G₀W₀, starting from the crystal as relaxed in r²SCAN+rVV10", "program": "dft", "settings": {"start": "PBE"}, "as_run": ["G₀W₀ from PBE, by the DFT code, on the structure that r²SCAN+rVV10 relaxed in the DFT code, with the screening's full dependence on frequency and without spin–orbit coupling or phonons."], "by_quantity": ["band gap, least direct gap: G₀W₀ from PBE"], "in_general": "One step of many-body perturbation theory corrects a starting functional's band edges for screened exchange and correlation. Excitons, phonons and spin–orbit coupling, which usually lower absorption edges, are left out. Started from r²SCAN it averaged 0.1 eV above 24 simple solids' measured gaps, and started from HSE06 0.3, scattering by 0.2. Those tests extrapolated the basis, where this calculation takes the DFT code's correction for it, and their errors needn't hold where compact d or f levels form a band edge. The DFT code calculates the quasiparticle levels. Our own scripts extrapolate them in k-points, apply the DFT code's correction for the incomplete basis, interpolate the corrections onto the crystal's denser bands, and for heavy atoms may estimate spin–orbit coupling from its effect in r²SCAN.", "caveats": ["One step of GW depends on its start. From PBE it usually leaves gaps too narrow, most with shallow filled d levels, or where it more than doubles PBE's gap."]}, "notes": ["G₀W₀ from PBE, by the DFT code, on the structure that r²SCAN+rVV10 relaxed in the DFT code, with the screening's full dependence on frequency and without spin–orbit coupling or phonons."], "caution": "Some of these results are doubtful; see the notes after them.", "values": {"band_gap_by_G₀W₀_from_PBE_in_eV": 2.81, "least_direct_gap_by_G₀W₀_from_PBE_in_eV": 2.81, "excess_of_the_least_direct_gap_over_the_band_gap_by_G₀W₀_from_PBE_in_eV": 0}, "structure": {"cell": {"a": 5.981}, "sites": [["Cu", "4a", 0, 0, 0], ["I", "4c", 0.25, 0.25, 0.25]], "relaxed_in": "r²SCAN+rVV10", "starting_structure": "a measured one from the Crystallography Open Database"}, "notes_on_the_results": {"notes": ["Band gap by G₀W₀: 2.81 eV, direct, at Γ.", "In PBE, G₀W₀'s two edge states lie 1.23 eV apart. With bare exact exchange in place of PBE's exchange and correlation they would lie 11.3 eV apart, so screening takes back 8.5 eV. The quasiparticles' weights Z are 0.73 at the top and 0.80 at the bottom.", "Convergence: 343 k-points, with the screening and the empty bands cut off at 100 eV, give an unconverged 2.21 eV between the final edge states. Extrapolating the mesh, from 125 and 343 points, changes that by +0.02 eV. The DFT code's own correction for the incomplete basis, taken from two further runs on that finer mesh, one without it and one with it and with the program's own choice of bands and screening cutoff, changes those states' separation by +0.58 eV. The numerical error is about ±0.25 eV, mostly from the basis. That error's share from the basis isn't measured for this crystal, but is taken as 40% of the correction, and at least 0.25 eV.", "The compact d levels of Cu converge very slowly with the basis in GW, so where they form a band edge, the gap rests on the DFT code's correction for that basis, and may be off by a few tenths of an eV. Spin–orbit coupling narrows r²SCAN's gap by 0.15 eV."], "on_the_method": {"caveats": ["The compact d levels of Cu converge very slowly with the basis in GW, so where they form a band edge, the gap rests on the DFT code's correction for that basis, and may be off by a few tenths of an eV.", "The numerical error is about ±0.25 eV, mostly from the basis. That error's share from the basis isn't measured for this crystal, but is taken as 40% of the correction, and at least 0.25 eV."], "uncertainty_of_the_calculation": {"band gap": "0.25 eV"}}}, "run_times": {"this_calculation": ["G₀W₀@PBE quasiparticle energies with their ground state, 3 runs (2 atoms, 139 bands, 100 eV screening cutoff): from 16 s (4×4×4 k-mesh) to 72 s (7×7×7 k-mesh) on 4 vCPUs (AMD EPYC), summing to 2.2 min.", "r²SCAN+rVV10 single point with band energies, 2 runs (2 atoms, 6×6×6 k-mesh): 2 s (bands at 9 k-points) and 2 s (bands at 19 k-points) on 4 vCPUs.", "G₀W₀@PBE quasiparticle energies without the basis correction, with their ground state (2 atoms, 7×7×7 k-mesh, 139 bands, 100 eV screening cutoff): 85 s on 4 vCPUs (Intel Xeon).", "G₀W₀@PBE quasiparticle energies with the basis correction, with their ground state (2 atoms, 7×7×7 k-mesh, 100 bands, 100 eV screening cutoff): 83 s on 4 vCPUs (Intel Xeon).", "r²SCAN single point, 2 runs (2 atoms): 2 s (9×9×9 k-mesh) and 6 s (6×6×6 k-mesh) on 4 vCPUs (Intel Xeon).", "r²SCAN single point with band energies, 3 runs (2 atoms, 6×6×6 k-mesh): from 2 s (bands at 8 k-points) to 3 s (bands at 45 k-points) on 4 vCPUs (Intel Xeon), summing to 7 s.", "r²SCAN+SOC single point with band energies (2 atoms, 6×6×6 k-mesh, with a search for the band edges over many further k-points): 10 s on 4 vCPUs (Intel Xeon).", "Together these used 22 vCPU-minutes."]}}